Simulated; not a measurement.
{"material": "Fm-3m YSe(100) on R-3m LiPb(10-11)", "family": "joints between two conductors", "design": {"substrate": "LiPb", "film": "YSe", "fit": 1}, "method": "One abrupt interface between two stoichiometric slabs in vacuum, at 0 K, with the film strained to the substrate. Indices are on the axes of each space group's standard setting. Each crystal was relaxed beforehand in r²SCAN+rVV10 in VASP. The learned potential PET-MAD ranked its faces and endings, and with D3 chose the arrangement, and but for magnetic metals and some other magnets set the film's thinning and inner displacements and each slab's far face, which DFT holds as they are. r²SCAN+rVV10 in our DFT code (PAW, 480 eV, dipole correction) relaxed up to 6 Å on each side of the interface, and the same atoms of each slab alone, for up to three pairs of endings. The values are those of the pair with the highest work of separation less the cost of its two cuts, which is the potential's less what the bare slabs gain in DFT.", "check_against_measurements": {"summary": "The works were compared with published values for 30 pairs. The 6 pairs of solid elements, whose values rest on estimated surface energies, were 0.27 J/m² off (root mean square), but the 24 of a metal on a carbide, nitride or boride, mostly measured as liquid drops and then raised by 28% (the median by which the solid metals' calculated surface energies exceed their liquids' measured surface tensions), were 1.3 J/m² too high on average, and their differences hardly beat predicting none (1.15 against 1.26 J/m²). The work functions of 41 faces, nearly all of elements, were 0.31 eV off, and 0.11 eV too low on average. Works between other compounds, and the distance, are unchecked. About a fifth of the library was added after this comparison: most of its magnets, ordered alloys and semimetals, every crystal of over 24 atoms, and those with Pr, Nd or a noble gas.", "properties": {"work of separation": {"bar": "missed, with an error in a change of 1.18 J/m², against a bar of 0.45 and 1.44 for predicting no change", "least_change_taken_as_resolved": "1.45 J/m²"}, "contact potential": {"bar": "missed, with an error in a change of 0.41 eV, against a bar of 0.30 and 0.82 for predicting no change", "least_change_taken_as_resolved": "0.45 eV"}}}, "warnings": ["Nothing tests how far the two crystals would react in time, or whether this interface could be grown. Other faces, endings or oxygen contents can give very different values."], "caution": "Some of these results are doubtful; see the notes after them.", "substrate": {"formula": "LiPb", "space_group": "R-3m", "lattice_lengths_A": [4.973, 4.973, 6.115], "face": "(10-11)", "cells_in_the_ending": 1, "outer_planes_before_relaxing": "Pb, Li at 1.8 Å", "on_the_relaxed_bare_face": "each element's outermost atom lies at a depth of 0.0 Å for Pb and 1.7 Å for Li", "bare_work_function_eV": 4.11}, "film": {"formula": "YSe", "space_group": "Fm-3m", "lattice_lengths_A": [5.742, 5.742, 5.742], "face": "(100)", "cells_in_the_ending": 1, "outer_planes_before_relaxing": "YSe, YSe at 2.9 Å", "on_the_relaxed_bare_face": "each element's outermost atom lies at a depth of 0.0 Å for Se and 0.6 Å for Y", "note": "The lattice lengths are the unstrained crystal's, and the bare levels the strained film's.", "bare_work_function_eV": 3.04}, "fit": "4 cells of YSe(100) on 5 of LiPb(10-11), with [01-1] along [2-31-1], in 62.0 Å² and 80 atoms; the film is strained by −2.9% and −3.2% in the plane and +0.6% along its normal", "values": {"work_of_separation_J_per_m2": 1.02, "shortest_distance_across_A": 3.12, "contact_potential_eV": -1.07}, "standard_errors": {}, "definitions": {"work_of_separation_J_per_m2": "The energy to part the interface into two relaxed slabs, with the film still strained.", "shortest_distance_across_A": "The shortest distance between an atom of the substrate and one of the film.", "contact_potential_eV": "The film's work function less the substrate's, on the bare faces that join."}, "search": ["the learned potential PET-MAD, with D3's dispersion, relaxed 32 placings of 2 pairs of endings, and has a work of separation of 1.00 J/m² for this one", "LiPb ends, before relaxing and in one cell of its face, in Pb, Li at 1.8 Å", "YSe ends, before relaxing and in one cell of its face, in YSe, YSe at 2.9 Å"], "other_endings": ["in the same DFT with LiPb ending in Li, Pb at 1.8 Å, which ranks 0.45 J/m² behind: contact potential +0.21 eV and work of separation 0.57 J/m², with a bare work function of 2.83 eV for LiPb and Se–Li nearest across (its joined cell's furthest atom, of Li, moved 0.69 Å)"], "bonding": "shortest distance across 3.12 Å (Y–Pb, the film's atom first); contacts within 1.17 times their covalent radii and 0.7 Å of both atoms' shortest: Y–Pb 14.5 per nm² at 3.12–3.32 Å, Y–Li 1.6 per nm² at 3.70 Å", "structure": {"cell_A": [[-7.033, 3.521, 0.0], [-3.54, -7.042, 0.0], [0.0, 0.0, 40.32]], "symbols": "Li Pb Li Pb Li Pb Li Pb Li Pb Li Pb Li Pb Li Pb Li Pb Li Pb Li Pb Li Pb Li Pb Li Pb Li Pb Li Pb Li Pb Li Pb Li Pb Li Pb Y Se Y Se Y Se Y Se Y Se Y Se Y Se Y Se Y Se Y Se Y Se Y Se Y Se Y Se Y Se Y Se Y Se Y Se Y Se Y Se", "substrate_atoms": 40, "positions_from_the_learned_potential_A": [[-7.02, -3.49, 6.66], [-5.26, -1.73, 8.14], [-7.02, -3.49, 9.89], [-5.26, -1.74, 11.61], [-7.03, -3.5, 13.37], [-5.27, -1.74, 15.03], [-6.99, -3.4, 16.81], [-5.27, -1.74, 18.69], [-7.01, 0.03, 6.66], [-5.25, 1.79, 8.14], [-7.01, 0.03, 9.89], [-5.25, 1.78, 11.61], [-7.02, 0.02, 13.37], [-5.24, 1.82, 15.13], [-6.93, -0.03, 16.8], [-5.2, 1.71, 18.5], [-3.5, -3.49, 6.66], [-1.74, -1.73, 8.14], [-3.5, -3.49, 9.89], [-1.74, -1.74, 11.61], [-3.51, -3.5, 13.37], [-1.71, -1.77, 15.12], [-3.61, -3.44, 16.8], [-1.81, -1.81, 18.51], [-3.49, 0.03, 6.66], [-5.27, -5.25, 8.14], [-3.49, 0.03, 9.89], [-5.27, -5.26, 11.61], [-3.5, 0.02, 13.37], [-5.31, -5.31, 15.13], [-3.56, -0.08, 16.81], [-5.34, -5.19, 18.49], [-10.55, -3.49, 6.66], [-8.78, -1.73, 8.14], [-10.54, -3.49, 9.89], [-8.78, -1.74, 11.61], [-10.55, -3.5, 13.37], [-8.84, -1.72, 15.12], [-10.55, -3.5, 16.92], [-8.73, -1.66, 18.51], [-5.27, -1.74, 33.18], [-6.14, 0.9, 33.66], [-6.14, 0.9, 30.65], [-5.27, -1.74, 30.44], [-5.26, -1.74, 27.65], [-6.14, 0.9, 27.65], [-6.15, 0.91, 24.82], [-5.27, -1.74, 24.73], [-5.27, -1.74, 21.86], [-6.19, 0.97, 21.94], [-8.78, 0.02, 33.18], [-2.62, -0.86, 33.66], [-2.62, -0.86, 30.65], [-8.78, 0.02, 30.44], [-8.78, 0.02, 27.65], [-2.62, -0.86, 27.65], [-2.62, -0.86, 24.82], [-8.78, 0.02, 24.64], [-8.79, 0.03, 21.29], [-2.56, -0.81, 21.94], [-7.04, -5.26, 33.18], [-7.91, -2.62, 33.66], [-7.91, -2.62, 30.65], [-7.04, -5.26, 30.44], [-7.03, -5.26, 27.65], [-7.91, -2.62, 27.65], [-7.92, -2.63, 24.82], [-7.04, -5.26, 24.65], [-7.04, -5.26, 21.26], [-7.98, -2.67, 21.94], [-10.55, -3.5, 33.18], [-4.39, -4.38, 33.66], [-4.39, -4.38, 30.65], [-10.55, -3.5, 30.44], [-10.55, -3.5, 27.65], [-4.39, -4.38, 27.65], [-4.39, -4.38, 24.82], [-10.55, -3.5, 24.72], [-10.56, -3.49, 20.63], [-4.35, -4.45, 21.94]], "relaxed_positions_A": [[-7.02, -3.49, 6.66], [-5.26, -1.73, 8.14], [-7.02, -3.49, 9.89], [-5.26, -1.74, 11.61], [-7.03, -3.5, 13.37], [-5.27, -1.74, 14.97], [-6.92, -3.35, 16.79], [-5.27, -1.74, 18.71], [-7.01, 0.03, 6.66], [-5.25, 1.79, 8.14], [-7.01, 0.03, 9.89], [-5.25, 1.78, 11.61], [-7.02, 0.02, 13.37], [-5.2, 1.83, 15.13], [-6.88, -0.1, 16.78], [-5.23, 1.73, 18.39], [-3.5, -3.49, 6.66], [-1.74, -1.73, 8.14], [-3.5, -3.49, 9.89], [-1.74, -1.74, 11.61], [-3.51, -3.5, 13.37], [-1.69, -1.8, 15.13], [-3.65, -3.38, 16.78], [-1.79, -1.78, 18.4], [-3.49, 0.03, 6.66], [-5.27, -5.25, 8.14], [-3.49, 0.03, 9.89], [-5.27, -5.26, 11.61], [-3.5, 0.02, 13.37], [-5.34, -5.31, 15.13], [-3.62, -0.13, 16.79], [-5.31, -5.21, 18.39], [-10.55, -3.49, 6.66], [-8.78, -1.73, 8.14], [-10.54, -3.49, 9.89], [-8.78, -1.74, 11.61], [-10.55, -3.5, 13.37], [-8.84, -1.68, 15.13], [-10.55, -3.5, 16.83], [-8.75, -1.7, 18.4], [-5.27, -1.74, 33.13], [-6.15, 0.9, 33.61], [-6.14, 0.9, 30.6], [-5.27, -1.74, 30.39], [-5.27, -1.74, 27.6], [-6.14, 0.9, 27.6], [-6.14, 0.91, 24.75], [-5.27, -1.74, 24.69], [-5.27, -1.74, 21.83], [-6.19, 0.98, 21.86], [-8.79, 0.02, 33.13], [-2.63, -0.86, 33.61], [-2.63, -0.86, 30.6], [-8.79, 0.02, 30.39], [-8.78, 0.02, 27.6], [-2.62, -0.86, 27.6], [-2.62, -0.86, 24.75], [-8.78, 0.02, 24.58], [-8.78, 0.02, 21.11], [-2.55, -0.81, 21.86], [-7.04, -5.26, 33.13], [-7.92, -2.62, 33.61], [-7.91, -2.62, 30.6], [-7.04, -5.26, 30.39], [-7.04, -5.26, 27.6], [-7.91, -2.62, 27.6], [-7.92, -2.62, 24.75], [-7.04, -5.26, 24.59], [-7.04, -5.26, 21.08], [-7.99, -2.67, 21.86], [-10.56, -3.5, 33.13], [-4.4, -4.38, 33.61], [-4.4, -4.38, 30.6], [-10.56, -3.5, 30.39], [-10.55, -3.5, 27.6], [-4.39, -4.38, 27.6], [-4.39, -4.38, 24.75], [-10.55, -3.5, 24.7], [-10.55, -3.5, 20.53], [-4.35, -4.46, 21.86]], "largest_force_eV_per_A": 0.039}, "notes_on_the_results": {"warnings": ["The joined cell has rearranged, moving an atom of Y in YSe by 1.3 Å, and another search could end elsewhere."]}, "run_times": ["structure search with the learned potential PET-MAD and D3 (80 atoms): 85 s on 16 vCPUs (AMD EPYC).", "r²SCAN+rVV10 relaxation of a slab in our DFT code, 5 runs (40 to 80 atoms): 25 to 273 s each on 16 vCPUs (AMD EPYC, Intel Xeon).", "r²SCAN+rVV10 single point of a slab in our DFT code, 5 runs (40 to 80 atoms): 13 to 130 s each on 16 vCPUs (AMD EPYC, Intel Xeon)."]}